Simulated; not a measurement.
{"formula": "I2BrCl", "space_group": "Cmc2_1", "property": "refractive index and optical absorption", "method": {"name": "r²SCAN+rVV10 by independent particles, moved to HSE06's gap, without excitons, local fields, phonons or spin–orbit coupling", "program": "dft", "known_error": "In our tests on 54 crystals with direct gaps over 1.2 eV, it missed the refractive index measured below the gap by 3% on average, while Abbe numbers were about a quarter too high, and absorption near the edge was often only half the measured."}, "notes": ["Local fields would lower the index and the absorption most for light polarised perpendicular to its chains. If p, d or f levels of I form a band edge, spin–orbit coupling mixes them, which can brighten a weak or forbidden transition, though not one that parity forbids.", "The onsets share the error of HSE06's gap. In our tests on 150 semiconductors to which it gave 1 to 4 eV, HSE06 missed the measured gap by 0.3 eV on average, and was up to about 1 eV too narrow in ionic ones.", "Coordinates of k are in the reciprocal axes of the conventional cell.", "The remaining notes are on the crystal's structure and ground state.", "The gap of a halide in r²SCAN+rVV10 is typically 25 to 35% too narrow, by our tests.", "With spin–orbit coupling a gap in r²SCAN+rVV10 is usually too narrow, so it needn't be nearer the real one than the gap without."], "caution": "Some of these results are doubtful; see the notes after them.", "values": {"refractive_index_at_long_wavelengths": 2.37, "electronic_permittivity": 5.62, "refractive_index_at_589_nm": 2.65, "refractive_index_at_589_nm_by_polarisation": {"along a": 1.71, "along b": 2.7, "along c": 3.28}, "birefringence_at_long_wavelengths": 1.154, "birefringence_at_589_nm": 1.578, "abbe_number": 5.4, "onset_of_direct_absorption_at_1_per_μm_eV": 2.86, "onset_above_band_gap_eV": 0.24, "onset_of_direct_absorption_at_10_per_μm_eV": 3.02, "direct_absorption_at_589_nm_per_μm": 0, "efficiency_of_an_ideal_solar_cell_0.5_μm_thick_by_direct_absorption_percent": 5.8}, "structure": {"cell": {"a": 7.145, "b": 8.665, "c": 9.933}, "sites": [["I", "4a", 0, 0.1913, 0], ["I", "4a", 0, 0.1631, 0.2897], ["Br", "4a", 0, 0.1612, 0.7255], ["Cl", "4a", 0, 0.4334, 0.3467]], "relaxed_in": "r²SCAN+rVV10", "starting_structure": "a calculated one, made by putting other elements into a structure from the Materials Project or the Crystallography Open Database and relaxing it with the learned potential PET-OMat"}, "ground_state": {"method": "r²SCAN+rVV10", "program": "dft", "energy_above_hull_meV_per_atom": 38, "magnetic_order": "none"}, "notes_on_the_results": {"notes": ["Every transition is moved up by 0.74 eV, which makes the least direct gap 2.81 eV, as in HSE06. The band gap in HSE06 is 2.62 eV, and without phonons nothing is absorbed between the two.", "The transition across r²SCAN+rVV10's least direct gap, at the zone-boundary point k = (0, 1, 0.5), is weak: its Kane energy 2|p|²/m is 0.01 eV, as a mean over polarisations (0.03 along a, 0.00 along b and 0.00 along c). Several states lie at each end, and the Kane energy is summed over those at one end. The first transition at that point whose mean Kane energy is 1 eV or more lies 0.63 eV higher.", "The polarisations' onsets lie close together: their spread, from where one reaches 1 per μm to where all do, is 0.05 eV.", "Up to 10 eV, the mean ε₂, smoothed by 0.1 eV, has peaks of 12 at 3.3 eV, 12 at 3.9 eV, 7.8 at 4.7 eV and 0.33 at 7.2 eV.", "Sunlight (AM1.5G) offers 4.8 mA/cm² above the band gap of 2.62 eV, of which a film 500 nm thick on a mirror, with no reflection at its front, absorbs 2.7 by direct transitions. With only the radiative loss of a perfect absorber with that gap, a film's efficiency would be 5.8%.", "Spin–orbit coupling, which is left out, narrows the least direct gap by 0.09 eV, and may move the onsets by as much. The Abbe number would be lower, with the edge so near to blue light.", "The remaining notes are on the crystal's structure and ground state.", "The crystal's relaxation moved far from the starting structure."]}, "run_times": {"this_property": ["HSE06 single point with band energies (8 atoms, 32 k-points, bands at 2 k-points): 20 s on 16 vCPUs (Intel Xeon).", "r²SCAN+rVV10 single point with independent-particle optics (8 atoms, 75 k-points, 100 bands, k·p interpolation between the k-points): 37 s on 4 vCPUs (Intel Xeon).", "r²SCAN+rVV10 single point with independent-particle optics (8 atoms, 75 k-points, 1 k-point for the optics, 18 empty bands): 41 s on 4 vCPUs (Intel Xeon).", "Together these used 11 vCPU-minutes."]}}